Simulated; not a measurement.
{"formula": "Ca2Ir5InSi2", "space_group": "P4/mbm", "property": "plasma frequency and Fermi velocity", "method": {"name": "r²SCAN", "program": "The DFT code and BoltzTraP2 26.3.1", "known_error": "In our tests on 28 metals, its plasma frequencies missed the measured ones by 13% in the median and were mostly too high, most of all in the magnets Fe and FeSn, at 1.7 and 2.6 times the measured."}, "notes": ["BoltzTraP2 interpolated the bands from 1092 irreducible k-points. The sums over the Fermi surface are at 300 K, without spin–orbit coupling. The plasma frequency is Drude's, unscreened. All electrons are taken to have one mean free path λ, which isn't calculated. Correlations that make electrons heavier are left out."], "structure": {"cell": {"a": 9.883, "c": 3.404}, "sites": [["Ca", "4g", 0.1749, 0.6749, 0], ["Ir", "2c", 0, 0.5, 0.5], ["Ir", "8j", 0.0687, 0.2172, 0.5], ["In", "2a", 0, 0, 0], ["Si", "4g", 0.3759, 0.8759, 0]], "relaxed_in": "r²SCAN", "starting_structure": "a calculated one from the Alexandria database"}, "values": {"plasma_frequency_eV": 3.71, "rms_fermi_velocity_1e5_m_per_s": 5.45, "resistivity_times_mean_free_path_1e-16_ohm_m2": 20.3, "lowest_plasma_frequency_eV": 2.75, "highest_plasma_frequency_eV": 5.12, "resistivity_times_mean_free_path_along_best_axis_1e-16_ohm_m2": 10.9, "resistivity_times_mean_free_path_along_worst_axis_1e-16_ohm_m2": 35.7}, "ground_state": {"method": "r²SCAN", "program": "dft", "energy_above_hull_meV_per_atom": 86, "magnetic_order": "none"}, "notes_on_the_results": {"notes": ["The plasma frequency is 2.75 eV in the ab plane and 5.12 along c, with a root mean square of 3.71. On their own k-mesh, these sums have 0.29 states per eV and atom at the Fermi level.", "The resistivity times λ is 35.7 × 10⁻¹⁶ Ω m² in the ab plane and 10.9 along c, with a harmonic mean of 20.3."]}, "run_times": {"this_property": ["r²SCAN single point with band energies, 10 runs (20 atoms, 126 k-points): from 25 s (bands at 78 k-points) to 84 s (bands at 320 k-points) on 16 vCPUs, summing to 8.4 min.", "BoltzTraP2, band interpolation and Boltzmann transport, 5 runs (20 atoms, 10 bands): from 2 s (78 irreducible k-points) to 9 s (1,092 irreducible k-points) on 4 vCPUs (AMD EPYC), summing to 20 s.", "Together these used 2.3 vCPU-hours."]}}